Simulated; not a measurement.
{"formula": "Ba2PaP3", "space_group": "C2/m", "property": "relaxed structure and formation energy", "method": {"name": "r²SCAN+rVV10", "program": "dft", "known_error": "On compounds of Pa to Cm in our tests, with or without rVV10, it missed over 50 measured formation enthalpies by 0.07 to 0.08 eV per atom and 147 volumes by 2.2% on average. Its competing phases and elements may have used any of our builds. Put on one zero, their energies agreed within 0.13 meV per atom in nine of ten, but about one magnetic run in fifty ended in another state."}, "notes": ["A learned potential took the relaxation's first steps, and DFT finished it. No distortion of lower symmetry was looked for, except any that an order of spins or orbitals brings, so the crystal may be unstable against one.", "The values with spin–orbit coupling rest on a further run, with no atom moved. All the others leave it out. With Pa to Cm we haven't tested the coupling's effect on the formation energy against measurement, and it can differ much between functionals and between programs.", "The hull is built from a list of measured and predicted phases of these elements, in the same method. Most of those were relaxed by a learned potential and then loosely by DFT, which in a few left the potential's cell as it was.", "In our tests the cohesive energies of Th to Cm missed by up to 1 eV per atom.", "A label such as Ba1 counts that element's sites, in the structure's order.", "Our list of phases has no other structure of this formula, so none was compared.", "Few compounds of Pa have been made, so a missing competing phase is likelier than usual.", "Protactinium has no stable isotope, so this crystal is radioactive."], "caution": "Some of these results are doubtful; see the notes after them.", "values": {"formation_energy_eV_per_atom": -1.369, "energy_above_hull_meV_per_atom": 0, "cohesive_energy_eV_per_atom": 5.03, "band_gap_eV": 0.83, "gap_is_direct": false, "least_direct_gap_eV": 1.0, "density_g_per_cm3": 5.58, "volume_Å3_per_atom": 29.69, "magnetic_order": "none", "formation_energy_with_spin_orbit_eV_per_atom": -1.381, "band_gap_with_spin_orbit_eV": 0.82, "least_direct_gap_with_spin_orbit_eV": 0.97, "dimensions_of_bonding": 3, "is_polar": false, "nearest_neighbours_Å": {"Pa–P": 2.81, "Ba–P": 3.09}, "neighbours": {"Ba1": "6 P (2 at 3.09 and 4 at 3.40 Å) [BaP₆ octahedron, uneven bonds, angles 78 to 102°]", "Ba2": "6 P (2 at 3.17 and 4 at 3.18 Å) [BaP₆ octahedron, angles 81 to 99°]", "Ba3": "6 P (2 at 3.12, 2 at 3.36 and 2 at 3.42 Å) [BaP₆ octahedron, angles 78 to 104°]", "Pa": "6 P at 2.81 Å [PaP₆ octahedron, angles 79 to 95°]", "P1": "2 Pa at 2.81 Å (101° apart) and 4 Ba (1 at 3.09, 1 at 3.17 and 2 at 3.36 Å)", "P2": "2 Pa at 2.81 Å (100° apart) and 4 Ba at 3.12 to 3.42 Å"}, "lowest_mixture_of_other_formulas": [{"formula": "Ba5P4", "space_group": "Cmce", "share_of_atoms": 0.562, "formation_energy_eV_per_atom": -1.291, "structure_is_from": "the Materials Project"}, {"formula": "Pa3P4", "space_group": "I-43d", "share_of_atoms": 0.389, "formation_energy_eV_per_atom": -1.364, "structure_is_from": "the Materials Project"}, {"formula": "Ba3P4", "space_group": "Fdd2", "share_of_atoms": 0.049, "formation_energy_eV_per_atom": -1.186, "structure_is_from": "the Materials Project"}], "energy_above_that_mixture_meV_per_atom": -55}, "structure": {"cell": {"a": 7.512, "b": 12.985, "c": 7.726, "beta": 108.99}, "sites": [["Ba", "2a", 0, 0, 0], ["Ba", "2d", 0, 0.5, 0.5], ["Ba", "4g", 0, 0.3403, 0], ["Pa", "4h", 0, 0.1676, 0.5], ["P", "4i", 0.1965, 0, 0.7049], ["P", "8j", 0.2435, 0.1862, 0.2914]], "relaxed_in": "r²SCAN+rVV10", "before_relaxation": {"source": "a calculated one from the Alexandria database", "space_group": "C2/m", "cell": {"a": 7.56, "b": 13.086, "c": 7.76, "beta": 109.02}, "sites": [["Ba", "2a", 0, 0, 0], ["Ba", "2d", 0, 0.5, 0.5], ["Ba", "4g", 0, 0.3392, 0], ["Pa", "4h", 0, 0.1676, 0.5], ["P", "4i", 0.1953, 0, 0.7036], ["P", "8j", 0.2439, 0.1866, 0.2938]]}}, "notes_on_the_results": {"notes": ["Through their 6 P, Ba1 and Ba3 each share edges with 8 Ba and 4 Pa, and corners with 2 Ba (Ba–P–Ba 164 to 166°) and 4 Pa. Through its 6 P, Ba2 shares edges with 6 Ba and 6 Pa, and corners with 6 Ba (Ba–P–Ba 164 to 166°). Through its 6 P, Pa shares edges with 9 Ba and 3 Pa, and corners with 6 Ba.", "The formation energy is relative to bcc Ba, tetragonal Pa and black P (measured enthalpies usually start from red P or else from white P, which lies higher).", "The relaxed crystal is itself among the listed phases, one from Alexandria.", "No moments survive from a start with parallel spins.", "The band gap is indirect, from Γ to the zone-boundary point k = (0, 1, 0). The least direct gap lies at the zone-boundary point k = (0, 1, 0). Here k is in the reciprocal axes of the conventional cell.", "At its size, the gap in r²SCAN+rVV10 is typically 20 to 40% too narrow, by our tests, and can be under half the real one."]}, "run_times": {"relaxation_and_ground_state": ["The learned potential PET-MAD, first guess at the structure, which DFT may not use (12 atoms): 20 s on 4 vCPUs (Intel Xeon).", "r²SCAN+rVV10 single point, 2 runs (12 atoms): 8 s (32 k-points) and 25 s (3×3×3 k-mesh, spin-polarised) on 4 vCPUs (Intel Xeon).", "r²SCAN+rVV10 single point (12 atoms, 5×5×5 k-mesh): 6 s on 16 vCPUs (AMD EPYC).", "r²SCAN+rVV10 relaxation (12 atoms, 3×3×3 k-mesh, 4 steps): 12 s on 16 vCPUs (Intel Xeon).", "r²SCAN+rVV10 single point with band energies, 3 runs (12 atoms, 4×4×4 k-mesh): from 6 s (bands at 17 k-points) to 13 s (bands at 137 k-points) on 16 vCPUs, summing to 28 s.", "r²SCAN+rVV10+SOC single point with band energies (12 atoms, 32 k-points, bands at 11 k-points): 11 s on 16 vCPUs (Intel Xeon).", "Together these used 19 vCPU-minutes."]}}